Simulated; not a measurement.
{"formula": "IrCu2Al4", "space_group": "Cmmm", "property": "Mössbauer parameters", "of": {"nucleus": "193Ir"}, "method": {"name": "r²SCAN", "program": "dft", "known_error": "These runs use's own PAW data, which differ from the ground state's."}, "notes": ["Spin–orbit coupling is left out, which can move the gradients at and beside Ir. In our tests it moved some heavy elements' by next to nothing, and Bi's in Bi₂Se₃ by over half."], "structure": {"cell": {"a": 6.091, "b": 8.085, "c": 4.073}, "sites": [["Ir", "2a", 0, 0, 0], ["Cu", "4j", 0, 0.2382, 0.5], ["Al", "4e", 0.25, 0.25, 0], ["Al", "4h", 0.2742, 0, 0.5]], "relaxed_in": "r²SCAN", "starting_structure": "a calculated one from the Alexandria database"}, "values": {"sites": {"Ir": {"isomer_shift_mm_per_s": 0.02, "quadrupole_splitting_mm_per_s": 1.24, "Vzz_1e21_V_per_m2": 7.88, "asymmetry": 0.37, "Vzz_axis": "along b"}}}, "ground_state": {"method": "r²SCAN", "program": "dft", "energy_above_hull_meV_per_atom": 0, "magnetic_order": "none"}, "notes_on_the_results": {"notes": ["The parameters are for atoms at rest. Velocities are for the γ ray of 73 keV. The splitting has the sign of eQVzz, for the ground level's tabulated quadrupole moment Q of +751 mb (Stone, IAEA, INDC(NDS)-0833, 2021).", "By Löwdin's projections in the DFT code, Ir's d orbitals hold 8.27 electrons, and dxy + dx²−y² − (dxz + dyz)/2 − dz² is +0.06, with z along the axis of Vzz. These counts move charge from anions to cations, so they compare only between sites with like neighbours, and to about 0.03 electron. A positive imbalance makes Vzz more positive, but uneven p orbitals, which aren't counted, often outweigh it.", "The isomer shift is against Ir metal, from the density at the nucleus by a straight line that is fitted to the measured shifts of 7 sites. So few sites make the known error itself unsure, and five of them are complex ions, which we calculated in salts of our own choice."]}, "run_times": {"this_property": ["r²SCAN single point with electric field gradients (7 atoms, 3,920 k-points): 70 s on 4 vCPUs (Intel Xeon).", "r²SCAN single point with electric field gradients on a coarser k-mesh as a check (7 atoms, 1,936 k-points): 40 s on 4 vCPUs (Intel Xeon).", "r²SCAN single point (7 atoms, 864 k-points): 21 s on 4 vCPUs (AMD EPYC).", "Together these used 8.7 vCPU-minutes."]}}